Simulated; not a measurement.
{"formula": "ScTaFe2", "space_group": "Fm-3m", "property": "relaxed structure and formation energy", "method": {"name": "r²SCAN", "program": "dft", "known_error": "On magnetic metals in our tests, it missed measured formation enthalpies by 0.08 eV per atom and volumes by 2% on average. Its competing phases and elements may have used any of our builds. Put on one zero, their energies agreed within 0.13 meV per atom in nine of ten, but about one magnetic run in fifty ended in another state."}, "notes": ["A learned potential took the relaxation's first steps, and DFT finished it. No distortion of lower symmetry was looked for, except any that an order of spins or orbitals brings, so the crystal may be unstable against one.", "The values with spin–orbit coupling rest on a further run, with no atom moved and the spins started along c. All the others leave it out.", "The hull is built from a list of measured and predicted phases of these elements, in the same method. Most of those were relaxed by a learned potential and then loosely by DFT, which in a few left the potential's cell as it was.", "In our tests the cohesive energies of 22 transition metals missed by 0.4 eV per atom on average, and a compound carries its elements' errors in proportion.", "The states at the Fermi level are averaged over about 0.1 eV.", "The formation energy is relative to hcp Sc (ferromagnetic in r²SCAN, unlike the real metal; the moments lower that metal by about 40 meV per Sc atom), bcc Ta and ferromagnetic bcc Fe.", "The relaxed crystal is itself among the listed phases, one from the Materials Project.", "r²SCAN puts the magnetic metals Cr, Fe and Co too low in energy beside many of their compounds, so one that has been made can seem unstable, most of all where that element is among its competing phases. In our tests, the formation energies of CoSb, Co₂P, Zr₂Co, HfCo₂, FeGe, FeSi and Cr₃Si lay about 0.1 to 0.2 eV per atom above measured ones, but those of Pt's alloys with Cr or Fe (CrPt₃, FePt, FePt₃ and Fe₃Pt) lay about as far below.", "r²SCAN can give a metal moments that are too large, or that the real one lacks, and can choose the wrong order."], "caution": "Some of these results are doubtful; see the notes after them.", "values": {"formation_energy_eV_per_atom": 0.007, "energy_above_hull_meV_per_atom": 133, "cohesive_energy_eV_per_atom": 5.32, "band_gap_eV": 0.0, "states_at_fermi_level_per_eV_per_atom": 0.36, "unenhanced_sommerfeld_coefficient_mJ_per_K2_per_mol_of_atoms": 0.86, "density_g_per_cm3": 9.71, "volume_Å3_per_atom": 14.43, "magnetic_order": "antiferromagnetic", "kind_of_order_is_decided_in_this_method": true, "net_moment_μB_per_formula_unit": 0.0, "formation_energy_with_spin_orbit_eV_per_atom": 0.002, "band_gap_with_spin_orbit_eV": 0.0, "states_at_fermi_level_with_spin_orbit_per_eV_per_atom": 0.37, "dimensions_of_bonding": 3, "is_polar": false, "nearest_neighbours_Å": {"Sc–Fe": 2.66, "Ta–Fe": 2.66}, "neighbours": {"Sc": "8 Fe at 2.66 Å and 6 Ta at 3.07 Å", "Ta": "8 Fe at 2.66 Å and 6 Sc at 3.07 Å", "Fe": "4 Sc at 2.66 Å, 4 Ta at 2.66 Å and 6 Fe at 3.07 Å"}, "lowest_mixture_of_other_formulas": [{"formula": "ScFe2", "space_group": "Fd-3m", "share_of_atoms": 0.75, "formation_energy_eV_per_atom": -0.164, "structure_is_from": "the Materials Project"}, {"formula": "Ta", "space_group": "P-42_1m", "share_of_atoms": 0.25, "formation_energy_eV_per_atom": -0.01, "lies_below_the_elements_reference": true, "structure_is_from": "the Materials Project"}], "energy_above_that_mixture_meV_per_atom": 133}, "structure": {"cell": {"a": 6.134}, "sites": [["Sc", "4a", 0, 0, 0], ["Ta", "4b", 0.5, 0.5, 0.5], ["Fe", "8c", 0.25, 0.25, 0.25]], "relaxed_in": "r²SCAN", "before_relaxation": {"source": "a calculated one from the Materials Project", "space_group": "Fm-3m", "cell": {"a": 6.108}, "sites": [["Sc", "4a", 0, 0, 0], ["Ta", "4b", 0.5, 0.5, 0.5], ["Fe", "8c", 0.25, 0.25, 0.25]]}}, "notes_on_the_results": {"notes": ["Another structure of this formula, one from Alexandria in space group P4/mmm, lies 30 meV per atom below the crystal. That structure has a formation energy of −0.023 eV per atom and 14.6 Å³ per atom, and is listed with 4 atoms in its primitive cell. On its own mesh of k-points, that structure's gap is zero in r²SCAN.", "In its magnetic order, a distortion strains the crystal by up to 0.6%, which is averaged out in the structure that is given."]}, "run_times": {"relaxation_and_ground_state": ["The learned potential PET-OMat, first guess at the structure, which DFT may not use (4 atoms): 10 s on 4 vCPUs (AMD EPYC).", "r²SCAN single point, 14 runs: from 5 s (4 atoms, 8×8×8 k-mesh, light settings) to 42 s (8 atoms, 768 k-points, spin-polarised) on 4 vCPUs (AMD EPYC), summing to 3.4 min.", "r²SCAN single point (8 atoms, 2,048 k-points, spin-polarised): 26 s on 16 vCPUs (AMD EPYC).", "r²SCAN relaxation, 3 runs (4 atoms): from 8 s (9×9×9 k-mesh, 4 steps) to 13 s (16×16×16 k-mesh, 4 steps) on 4 vCPUs (AMD EPYC), summing to 29 s.", "r²SCAN relaxation, 3 runs (8 atoms, spin-polarised): from 14 s (256 k-points, 7 steps) to 55 s (2,048 k-points, 6 steps) on 16 vCPUs (AMD EPYC), summing to 88 s.", "r²SCAN single point (4 atoms, 8×8×8 k-mesh, spin-polarised, light settings): 8 s on 4 vCPUs (AMD EPYC).", "r²SCAN single point with band energies (8 atoms, 768 k-points, bands at 186 k-points, spin-polarised): 19 s on 16 vCPUs (AMD EPYC).", "r²SCAN single point with density of states (8 atoms, 245 k-points, 1,960-point k-mesh for the density of states, spin-polarised): 11 s on 16 vCPUs (AMD EPYC).", "r²SCAN+SOC single point with density of states (8 atoms, 245 k-points, 1,960-point k-mesh for the density of states): 37 s on 16 vCPUs (AMD EPYC).", "Together these used 65 vCPU-minutes."]}}